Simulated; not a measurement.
{"formula": "Ag2O3", "space_group": "Fdd2", "property": "band gap's change with temperature", "method": {"name": "the non-adiabatic theory of Allen, Heine and Cardona, with r²SCAN's electrons and harmonic phonons from displaced atoms in a supercell, and a learned potential's thermal expansion", "program": "VASP 6.6.1, with our DFT code for the Born charges, the electronic permittivity and the expansion's effect on the gap; UPET 0.3.1 for the learned potentials; phonopy 4.13.0 to test the phonons; and our own scripts for the force constants, the longest polar waves, Fröhlich's estimate and the expansion", "known_error": "In our tests on tetrahedral group IV, III–V and II–VI semiconductors, 12 slopes near 300 K were typically 12% off measurement, mostly too gentle, and 15 zero-point shifts 40% off (most against the values in Miglio et al., arXiv:2011.12765), mostly too large in size, but other crystals may err far more: in LiH the method missed nearly all of the gap's measured fall from 0 to 300 K."}, "notes": ["Each shift, and each change of the cell, is from the static crystal, whose atoms are at rest. A band edge's shift is positive upward in energy. The edges' wave vectors are the ground state's, and a real or warm crystal may order its valleys otherwise. Excitons, spin–orbit coupling and the phonons' anharmonicity are left out.", "The thermal expansion is by the quasi-harmonic approximation to first order, in the learned potential PET-OMAD, on a structure that the potential relaxed and DFT didn't. Its strains are put on the cell that is given, and DFT gives their effect on the gap.", "Such potentials' expansions are typically 10 to 20% off measurement, and sometimes far more, and they often err on which axis expands more.", "The phonons were calculated in one supercell, of 100 atoms and with one wave vector for its electrons, and interpolated to a mesh of 22×22×22, with a correction for longer polar waves.", "The real gap of some compounds of Ag widens with warming. If this is such a crystal, even the slope's sign may be wrong. After our tests, and with our DFT code, this method gave PbTe +0.03 meV/K in all and −0.08 at a fixed lattice, against a measured +0.3 to +0.5 (quoted in arXiv:1809.02643).", "Fröhlich's binding, αħω, is what the field of the polar phonons alone would give a carrier at its band edge, and is only for comparison. Its mass is the square of the mean of √m over directions and over the edge's bands, a polar phonon's energy from the edge.", "A band edge's k is in the reciprocal vectors of the cell that is given.", "The gap at 300 K is the ground state's gap plus the shift, so it has that gap's error.", "The remaining notes are on the crystal's structure and ground state.", "In our tests on oxides and fluorides of Cu or Ag that is beyond divalent, the gap in r²SCAN was typically 45 to 65% narrower than HSE06's, which may itself be too wide."], "caution": "Some of these results are doubtful; see the notes after them.", "structure": {"cell": {"a": 10.497, "b": 12.904, "c": 3.694}, "sites": [["Ag", "16b", 0.1175, 0.2035, 0], ["O", "8a", 0, 0, 0.0864], ["O", "16b", 0.0173, 0.3323, 0.1198]], "relaxed_in": "r²SCAN", "starting_structure": "a measured one from the Crystallography Open Database"}, "values": {"slope_at_300_K_meV_per_K": -0.28, "zero_point_shift_meV": -83, "shift_at_300_K_meV": -133, "change_from_0_to_300_K_meV": -50, "band_gap_at_300_K_in_r²SCAN_eV": 0.58, "by_vibrations_at_a_fixed_lattice": {"slope_at_300_K_meV_per_K": -0.25, "zero_point_shift_meV": -70, "shift_at_300_K_meV": -117}, "by_thermal_expansion": {"slope_at_300_K_meV_per_K": -0.03, "zero_point_shift_meV": -13, "shift_at_300_K_meV": -17}, "valence_edge_at_a_fixed_lattice": {"at": "a point near k = (0, 0, 0.37)", "slope_at_300_K_meV_per_K": 0.13, "zero_point_shift_meV": 38, "shift_at_300_K_meV": 62}, "conduction_edge_at_a_fixed_lattice": {"at": "a point near k = (1, 0.63, 0.25)", "slope_at_300_K_meV_per_K": -0.12, "zero_point_shift_meV": -32, "shift_at_300_K_meV": -55}, "frohlich_coupling": {"hole": 0.3, "electron": 0.16}, "frohlich_binding_meV": {"hole": 19, "electron": 10}, "frohlich_mass_m_e": {"hole": 3.4, "electron": 0.92}, "mean_electronic_permittivity": 11.4, "mean_static_permittivity": 13.0, "mean_polar_phonon_meV": 62, "mean_phonon_meV": 42, "rms_displacement_along_one_axis_pm": {"O": {"0 K": 5.6, "300 K": 9.0}, "Ag": {"0 K": 3.4, "300 K": 7.5}}, "volume_change_in_a_learned_potential_percent": {"0 K": 0.67, "300 K": 1.54}, "axes_change_at_300_K_in_a_learned_potential_percent": {"a": 0.59, "b": 0.33, "c": 0.62}}, "ground_state": {"method": "r²SCAN", "program": "our DFT code", "energy_above_hull_meV_per_atom": 86, "band_gap_eV": 0.71, "magnetic_order": "none"}, "notes_on_the_results": {"notes": ["A second learned potential, PET-MAD, gives its own expansion, likewise of a structure that it relaxed, which moves the gap by −10 meV at 0 K and −13 meV at 300 K, with a slope of −0.022 meV/K.", "Halving that mesh moves the shifts at 0 and 300 K by 0 and 0 meV, and the slope by 0.00 meV/K.", "Another valley lies close to the valence edge, and may shift differently.", "In VASP's runs for the vibrations, the gap between the wave vectors of the ground state's edges is 0.67 eV before any shift."]}, "run_times": {"this_property": ["Our DFT code, r²SCAN single point, 8 runs (10 atoms): from 17 s (192 k-points) to 33 s (375 k-points) on 4 vCPUs, summing to 3.7 min.", "Our DFT code, r²SCAN DFPT permittivity and Born charges with their ground state (10 atoms, 192 k-points, 192-point k-mesh for the field's response in a reduced basis): 4.5 min on 16 vCPUs (AMD EPYC).", "The learned potential PET-OMAD, relaxation, and quasi-harmonic phonons in supercells (10-atom unit cell): 91 s on 4 vCPUs (AMD EPYC).", "Our DFT code, r²SCAN single point with band energies, 11 runs (10 atoms, 192 k-points): from 13 s (bands at 1 k-point) to 34 s (bands at 49 k-points) on 4 vCPUs (AMD EPYC), summing to 4.5 min.", "The learned potential PET-MAD, relaxation, and quasi-harmonic phonons in supercells (10-atom unit cell): 1.9 min on 4 vCPUs (AMD EPYC)."]}}